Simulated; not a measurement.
{"material": "amorphous Al₆₈P₁₄Si₁₁B₇ oxide", "family": "silicate glasses and oxynitrides", "design": {"base": "Al", "second": "Si", "second_percent": 11, "third": "B", "third_percent": 7, "fourth": "P", "fourth_percent": 14, "nitrogen": 0}, "nominal_atomic_percent": {"Al": 25.23, "B": 2.6, "O": 62.89, "P": 5.19, "Si": 4.08}, "method": "The learned potential PET-MAD-S 1.6 cooled 6 melts of about 101 atoms (starting temperature 3300 to 3800 K) at 92 to 110 K/ps, with its pressure corrected to DFT's, to 45% of their starting temperature, and then to 300 K in a few ps. r²SCAN+rVV10 then relaxed each glass's atoms and volume at 0 K. Springs kept the hot anions from pairing. So fast a quench leaves more disorder than a real glass has, and the composition may really crystallise or unmix. VASP then calculated the cells in r²SCAN+rVV10 at one k-point, without spin. A cell counts as relaxed if no force is over 0.15 eV/Å. A learned potential proposes how the ions follow a strain or a field, and directions in which it slides are pinned. That can leave one cell's modulus a fifth too high. The moduli are Voigt's averages, an upper bound. Neighbours are counted within 1.32 times the cation's usual distance to its three nearest anions, and their means are over the cations. The mean bond length averages each kind of bond's median. The formation energy is from the elements' crystals and molecules, whose runs had their own cutoff and k-meshes, with no correction. The electrons' responses are plain r²SCAN's. The spectrum is of independent electrons on a finer mesh, with the empty bands raised by HSE06's shift. Tauc's line is fitted where α is 30,000 to 200,000 per cm, and no gap is given where it ends well below the cells' lowest transitions. The index is at 633 nm, from ε∞ in a finite field, with that spectrum's dispersion.", "check_against_measurements": {"summary": "Against measurements on dense films and bulk glasses of oxides and oxynitrides, this method's mean error, and its root-mean-square error in a change, were: density 1% low and 5% (45 cases); Young's modulus 18% low and 21% (29 cases); index 1% high and 3% (34 cases); dielectric constant κ 3% low and 37% (76 cases); Tauc gap 13% low and 23% (31 cases, and 1 with no value). Over amorphous materials of all sorts, they were 1% high and 2% for 50 bond lengths, and 1% high and 13% for 53 coordination numbers. No formation energy or thermal conductivity was compared.", "properties": {"density": {"bar": "met", "least_change_taken_as_resolved": "12%"}, "Young's modulus": {"bar": "missed, with an error in a change of 21% (23% among films), against a bar of 11% and 64% for predicting no change", "least_change_taken_as_resolved": "26%"}, "refractive index": {"bar": "missed, with an error in a change of 4.1% among films, against a bar of 3.5% and 19% for predicting no change", "least_change_taken_as_resolved": "7%"}, "dielectric constant κ": {"bar": "missed, with an error in a change of 37% (45% among films), against a bar of 15% and 90% for predicting no change", "least_change_taken_as_resolved": "57%"}, "Tauc gap": {"bar": "missed, with an error in a change of 23%, against a bar of 9% and 39% for predicting no change", "least_change_taken_as_resolved": "26%"}, "mean bond length": {"bar": "missed, with an error in a change of 2.7% among films, against a bar of 2% and 22% for predicting no change", "least_change_taken_as_resolved": "4%"}, "mean coordination number": {"bar": "missed, with an error in a change of 13% (15% among films), against a bar of 10% and 69% for predicting no change", "least_change_taken_as_resolved": "17%"}}}, "density_g_per_cm3": {"mean": 2.781, "standard_error": 0.058, "cells": 6}, "youngs_modulus_gpa": {"mean": 102.703, "standard_error": 5.793, "cells": 6}, "refractive_index": {"mean": 1.582, "standard_error": 0.016, "cells": 4}, "static_dielectric_constant": {"mean": 6.273, "standard_error": 0.391, "cells": 4}, "tauc_gap_ev": {"mean": 6.298, "standard_error": 0.023, "cells": 4}, "mean_coordination": {"mean": 4.244, "standard_error": 0.041, "cells": 6}, "mean_bond_length_angstrom": {"mean": 1.724, "standard_error": 0.004, "cells": 6}, "formation_energy_ev_per_atom": {"mean": -3.001, "standard_error": 0.002, "cells": 6}, "reuss_lower_bound_on_youngs_modulus_gpa": 91.87, "neighbours": {"Al": {"O": {"number": 4.458, "median_distance_angstrom": 1.8}}, "B": {"O": {"number": 3.0, "median_distance_angstrom": 1.37}}, "O": {"Al": {"number": 1.79, "median_distance_angstrom": 1.8}, "B": {"number": 0.126, "median_distance_angstrom": 1.37}, "P": {"number": 0.325, "median_distance_angstrom": 1.523}, "Si": {"number": 0.265, "median_distance_angstrom": 1.625}}, "P": {"O": {"number": 4.0, "median_distance_angstrom": 1.523}}, "Si": {"O": {"number": 4.04, "median_distance_angstrom": 1.625}}}, "spectrum": {"note": "Near and below the gap it includes the defect states that so fast a quench leaves.", "photon_energy_ev": [5.3, 5.8, 6.3, 6.8, 7.3, 7.8, 8.3, 8.8, 9.3], "epsilon_2": [0.001, 0.005, 0.018, 0.075, 0.17, 0.261, 0.463, 0.666, 0.94]}, "notes_on_the_results": {"remarks": ["HSE06's highest filled and lowest empty levels at Γ, which may be a defect's, lie 5.94, 6.04, 4.91, 5.62 eV apart in the cells. It puts the six levels on each side of the gap 1.14 eV further apart, on average, than r²SCAN does.", "Tauc's line is fitted to the cells' mean r²SCAN spectrum of independent electrons, raised by that much, where α is 30,000 to 200,000 cm⁻¹. α first reaches 10,000 cm⁻¹ at 6.65 eV and 100,000 cm⁻¹ at 8.30 eV.", "The cells' own indices are 1.620, 1.582, 1.543, 1.580, and those cells' mean density is 2.742 g/cm³."]}, "run_times": ["melt and quench on the learned potential PET-MAD-S 1.6 (with VASP's single points, to correct its pressure), 6 runs (97 to 103 atoms): 6,734 to 9,221 s each on 4 vCPUs (AMD EPYC).", "r²SCAN+rVV10 relaxation in VASP, 6 runs (97 to 103 atoms): 268 to 539 s each on 16 vCPUs (AMD EPYC).", "r²SCAN response to a field in VASP, 4 runs (97 to 103 atoms): 536 to 1,740 s each on 16 vCPUs (AMD EPYC, Intel Xeon).", "r²SCAN+rVV10 force constants in VASP, 4 runs (97 to 103 atoms): 376 to 619 s each on 16 vCPUs (AMD EPYC, Intel Xeon).", "r²SCAN+rVV10 elastic constants in VASP, 6 runs (97 to 103 atoms): 631 to 870 s each on 16 vCPUs (AMD EPYC, Intel Xeon).", "HSE06 levels in VASP, 4 runs (97 to 103 atoms): 114 to 129 s each on 16 vCPUs (AMD EPYC, Intel Xeon).", "r²SCAN optical spectrum in VASP, 4 runs (97 to 103 atoms): 539 to 1,011 s each on 16 vCPUs (AMD EPYC)."]}